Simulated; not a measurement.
{"title": "A matched pair for the selective deposition of Ru: RuCp₂, with SiMe₂(NMe₂)₂ as the inhibitor, on Ru(0001) and on SiOCH", "precursor": "RuCp₂ [bis(cyclopentadienyl)ruthenium]", "inhibitor": "SiMe₂(NMe₂)₂ [bis(dimethylamino)dimethylsilane]", "co-reactant": "H₂ [hydrogen]", "series": ["Selective deposition: each precursor, after SiMe₂(NMe₂)₂ [bis(dimethylamino)dimethylsilane], on two surfaces. The first is bare Ru(0001), and the second is methylated amorphous SiO₂ (a model of SiOCH), with 2.8 Si–CH₃ and 1.4 OH per nm²", "Selective deposition: RuCp₂ [bis(cyclopentadienyl)ruthenium], after each inhibitor, on two surfaces. The first is bare Ru(0001), and the second is methylated amorphous SiO₂ (a model of SiOCH), with 2.8 Si–CH₃ and 1.4 OH per nm²"], "method": "Plane-wave PAW DFT, on periodic slabs. Learned potentials quenched any glass and proposed the poses and paths, and r²SCAN+rVV10 refined the lowest, so it gives the structures, bond lengths and charges. The other functionals' energies are single points on those structures, with hybrids only where the slab has a gap. A lower pose or path may exist, and only a few sorts of first reaction were searched. On a layer those were up to three sorts at what is left of the surface, and one attack on the inhibitor.", "known_errors": "Such calculations failed our test of whether they predict a measured selectivity. A kinetic rule, which we fixed beforehand, turned their energies into a call of growth on one surface, on the other, or with no selectivity. It was right for 22 of 50 published cases (44%), where always saying “no selectivity” is right for 25. Of the 25 selective cases it got 6 and had 3 backwards, and it called 9 of the other 25 selective. Where all the functionals agreed it was right for 19 of 38. On 24 further cases it got 11, as does that same guess. This tests the slabs, the energies and that rule together, and says nothing of any one energy's accuracy. The simpler comparisons of rates that are given here weren't tested themselves, and neither they nor the methods' agreement should be read as a forecast of whether or where a film grows. Each surface is one small, ideal patch, which is taken to stay as it is. A rate is that of the most reactive site that was found, however scarce, so a face with few such sites can seem as reactive as one with many. Steps, grain boundaries, dirt, later reactions, the precursor's decomposition in the gas and the growth of nuclei are left out, so a ratio of first steps' rates isn't a film's selectivity. This method's transition states missed our check against measurements: r²SCAN+rVV10 put 18 of 19, mostly of small molecules on silicon and metals, lower against the gas than experiments do, and was off by 0.38 eV on average (76% of their mean size, or 3.7 decades in a rate at 250 °C), and rev-vdW-DF2 by 0.30 eV (59%). A second check judged r²SCAN+rVV10's mean errors by pass marks that we fixed beforehand. Its measurements are mostly of small molecules, and its desorptions mostly of weakly bound ones, near 200 K. The 55 free-energy barriers to desorption from metals were 22% off, mostly too high, which passes, but is no better than guessing one value for all (rev-vdW-DF2 was 30% off, mostly too low, and misses). Without Au and Ag r²SCAN+rVV10's error is 32%, which would miss. The 31 on bare oxides and graphite were 18% off, which passes (rev-vdW-DF2 was 29% off, and misses). The 20 prefactors of desorption were 1.5 decades off, mostly too high, which only just passes, but is no better than guessing one value for all. The 16 free-energy barriers to a first reaction on metals were 26% off, mostly too low, which misses (rev-vdW-DF2 was 26% off, mostly too low, and misses). The 14 free-energy barriers to a layer's decomposition on metals were 51% off, mostly too high, which misses, and is no better than guessing one value for all (rev-vdW-DF2 was 50% off, and misses). The worst was four times too high, in a perfect layer that left its fragments no free site, and 3 more layers gave no value. The 10 chances that a precursor reacts at a collision were 4.2 decades off, too high in 8, which misses, and is no better than guessing one value for all (rev-vdW-DF2 was 4.0 decades off, too high in 8, and misses). About half of those references are our estimates from the dose that saturates a face, whereas the calculation is for its best site. The 12 chances that H₂ or CH₄ reacts at a collision with a metal were 1.6 decades off, too high in 12, which passes (rev-vdW-DF2 was 1.0 decades off, too high in 10, and passes). The 43 full layers' densities were 27% off, which misses. On metals the outcome was right for 42 of 43 molecules that react on heating, and 18 of 27 that leave whole, which misses. Another 5 of its slowest cases hadn't ended. No rate was checked for a precursor of Mo, Ru or Hf, on a native oxide, or for any precursor on a layer. The SiOCH slab may not be in its lowest form. ", "definitions": "Energies are electronic ones, in eV, with no zero-point term. A binding energy, a top and a reaction energy count from the surface and the molecule apart, and are negative where they lie lower. A reaction's top is its highest saddle, or what stands in for one, and its products may lie higher still. Its barrier is that top above the whole molecule's bound state, as it's given. No barrier was searched between that state and the gas or a path's start, so the desorption barrier is taken as the binding's size. A reaction's values are those of the site where its path was followed, and its product may lie lower at another. A table of the fastest reaction's rates takes each method's own fastest at each temperature. But on a layer each reaction's way in from the gas was followed too, and gives the top where it's the harder step. A layer's loss counts from the intact layer, with any co-reactant apart. It's that of one of the better-held molecules, so a weaker one may go sooner, and the last ones later. A method that has no value for it is given r²SCAN+rVV10's in the fates. Those and the uptakes are a freshly dosed layer's, before any co-reactant. A star marks what is bound to the surface, and ·H a molecule or ligand that has taken up a hydrogen.", "rates": {"about": "Rates are by transition-state theory, from each named method's energies on r²SCAN+rVV10's structures, with a value for each temperature. The spread is the range of the methods' logarithms. rev-vdW-DF2 and optB88-vdW are close kin, so their agreement shows little. Gases are ideal, with their translation, rigid rotation, symmetry number and spin. Calculated vibrations are r²SCAN+rVV10's harmonic ones, of the whole molecule and of the surface's light atoms that it engages. A small imaginary one counts as real, and any under 50 cm⁻¹ is raised to that. Estimated vibrations come from a rule of ours, which turns a gas's rigid motions into soft vibrations and is fitted to calculated ones, so their prefactors are only typical ones. On 919 calculated states, most of them outside that fit, it misses the free energy's thermal part by 12% on average (about 13-fold in a rate at 280 °C), and by far more with bulky ligands, so it's shifted to match a like calculated state where there is one. For a bulky precursor that is bonded or reacting on an insulator's layer, that shift instead comes from fits of ours to how tightly its structure is held, made on about 4,000 calculated states. With each face left out in turn, they miss those states' thermal part by 5% on average (about threefold in a rate at 250 °C). They're less sure in the most crowded states, and at a top that is no saddle. On a conductor's layer the same fits are used, and are less sure, since they were made on insulators. They're corrected there by half of their mean miss on the clean face, for that precursor or else for others. Every site is taken to cover 0.2 nm², to match the calculated one, to ignore its neighbours and to trap each molecule that strikes it while it's empty. Desorption follows from that by detailed balance. “At once” marks a constant over kT/h, about 10¹³ s⁻¹, where this theory fails and no spread is given. A reaction's rate is how fast an unreacted site is converted for good, if that were its only reaction. A product can fall back until its by-product leaves, or until a further step uses it up, which is assumed to take a second. Only the time that a site spends unreacted is counted, so a rate can exceed that step's. A layer's group that leaves as a molecule counts as lost only once it's in the gas. An H atom that splits off an arriving molecule on a metal is assumed not to return. The rate includes the wait for a molecule, so it can't exceed the collisions, and methods that all reach that limit may still differ on the barrier. Tunnelling, other conformers and a weakly bound molecule's free gliding are left out, so the spread isn't the whole error. These are single steps on an ideal face, and not rates of growth.", "celsius": [150, 250, 350], "pressures_Pa": {"precursor": 10, "inhibitor": 100, "co-reactant": 100}}, "surfaces": {"Ru(0001)": {"is": "bare Ru(0001)", "work_function_eV": {"r²SCAN+rVV10": 5.15}}, "SiOCH": {"is": "methylated amorphous SiO₂ (a model of SiOCH), with 2.8 Si–CH₃ and 1.4 OH per nm²", "note": "This is one patch of 1.5 nm² of one glass, whose sites differ from each other and from other patches'. It has strained small rings, and hollows about 5 Å deep. Its methyls are all on top, where a real low-k film also has them inside, and often pores.", "slab's_band_edges_from_the_vacuum_eV": {"r²SCAN+rVV10": {"highest_filled": -7.73, "lowest_empty": -1.43}, "HSE06-D3(BJ)": {"highest_filled": -8.57, "lowest_empty": -1.24}}}}, "precursor_on_the_clean_surfaces": {"Ru(0001)": {"cell": "1.01 nm², 64 atoms before the gas, 3×3 k-points and 510 eV", "doubts": ["Some of these results are doubtful; see the notes after them."], "whole_molecule": {"shortest_distances_Å": {"its Ru to the face's Ru": 2.47, "its C to the face's Ru": 2.13}, "its_most_stretched_bond": "Ru–C, by 111%", "bader_charge_of_the_bound_molecule_e": -0.47, "binding_energy_eV": {"r²SCAN+rVV10": -2.71, "rev-vdW-DF2": -2.33, "optB88-vdW": -2.21, "spread": "0.50 eV (18%)"}, "vibrations": "calculated"}, "fastest_reaction_by_r²SCAN+rVV10_at_250_C": {"equation": "RuCp₂ → C₁₀H₉Ru* + H*, by C–H scission", "doubts": ["Some of these results are doubtful; see the notes after them."], "sort": "scission of one of its C–H bonds", "lengths_at_its_top_Å": {"C–H, parting": 1.55}, "bader_charge_of_the_gas's_atoms_at_its_end_e": -0.76, "vibrations": "calculated", "log10_prefactor_per_second_at_250_C": 12.5, "notes_on_the_results": {"doubts": ["By r²SCAN+rVV10 at 250 °C its H could return within a second, so its rate holds only if that H is carried off."]}}, "notes_on_the_results": {"doubts": ["The bound molecule comes within 2.9 Å of its periodic image, so its energy includes that contact.", "The bound molecule has a bond far longer than in the gas (Ru–C, by 111%), so it's only loosely called whole. Its binding, and the barriers that count from it, are those of a molecule that has already opened or partly come apart."]}}}, "inhibitor_on_the_clean_surfaces": {"Ru(0001)": {"cell": "1.01 nm², 64 atoms before the gas, 3×3 k-points and 510 eV", "whole_molecule": {"shortest_distances_Å": {"its N to the face's Ru": 2.3}, "its_most_stretched_bond": "Si–N, by 4%", "bader_charge_of_the_bound_molecule_e": 0.05, "binding_energy_eV": {"r²SCAN+rVV10": -2.08, "rev-vdW-DF2": -1.63, "optB88-vdW": -1.66, "spread": "0.45 eV (22%)"}, "vibrations": "calculated", "desorption": {"log10_prefactor_per_second_at_250_C": 20.5, "log10_rate_constant_per_second": {"r²SCAN+rVV10": [-3.6, 1.0, 4.1], "rev-vdW-DF2": [1.7, 5.3, 7.8], "optB88-vdW": [1.4, 5.0, 7.5], "spread": [5.3, 4.3, 3.7]}}}, "fastest_reaction_by_r²SCAN+rVV10_at_250_C": {"equation": "SiMe₂(NMe₂)₂ → C₆H₁₇N₂Si* + H*, by C–H scission", "doubts": ["Some of these results are doubtful; see the notes after them."], "sort": "scission of one of its C–H bonds", "lengths_at_its_top_Å": {"C–H, parting": 1.42}, "bader_charge_of_the_gas's_atoms_at_its_end_e": -0.55, "reaction_energy_eV": {"r²SCAN+rVV10": -2.75, "rev-vdW-DF2": -2.23, "optB88-vdW": -2.15, "spread": "0.60 eV (22%)"}, "vibrations": "calculated", "log10_prefactor_per_second_at_250_C": 12.3, "notes_on_the_results": {"doubts": ["Its reaction energy is that of a lower form of the product, to which no way was calculated."]}}, "other_reactions": [{"equation": "SiMe₂(NMe₂)₂ → SiMe₂(NMe₂)* + NMe₂*", "r²SCAN+rVV10": {"reaction_energy_eV": -2.41}, "notes_on_the_results": {"doubts": ["At 250 °C its product mostly falls back."]}}]}, "SiOCH": {"whole_molecule": {"shortest_distances_Å": {"its N to the face's H": 1.6}, "bader_charge_of_the_bound_molecule_e": 0.1, "binding_energy_eV": {"r²SCAN+rVV10": -0.92, "rev-vdW-DF2": -0.86, "optB88-vdW": -1.1, "HSE06-D3(BJ)": -0.95, "ωB97M-V": -0.9, "spread": "0.24 eV (26%)"}, "vibrations": "calculated", "desorption": {"log10_prefactor_per_second_at_250_C": 18.3, "log10_rate_constant_per_second": {"r²SCAN+rVV10": [8.5, 10.4, 11.6], "rev-vdW-DF2": [9.1, 10.8, 12.0], "optB88-vdW": [6.3, 8.6, 10.1], "HSE06-D3(BJ)": [8.0, 10.0, 11.3], "ωB97M-V": [8.6, 10.5, 11.7], "spread": [2.8, 2.2, 1.9]}}}, "fastest_reaction_by_r²SCAN+rVV10_at_250_C": {"equation": "O–H* + SiMe₂(NMe₂)₂ → O–SiMe₂(NMe₂)* + HNMe₂", "sort": "exchange of its NMe₂ with the face's O–H", "lengths_at_its_top_Å": {"O–H, parting": 1.72, "H–N, forming": 1.04, "Si–O, forming": 2.26}, "reaction_energy_with_the_by_product_in_the_gas_eV": {"r²SCAN+rVV10": -1.1, "rev-vdW-DF2": -1.01, "optB88-vdW": -1.2, "HSE06-D3(BJ)": -1.18, "ωB97M-V": -1.14, "spread": "0.19 eV (17%)"}, "desorption_barrier_of_the_by_product_eV": {"r²SCAN+rVV10": 0.42, "rev-vdW-DF2": 0.39, "optB88-vdW": 0.57, "HSE06-D3(BJ)": 0.47, "ωB97M-V": 0.46, "spread": "0.18 eV (43%)"}, "vibrations": "calculated", "log10_prefactor_per_second_at_250_C": 11.1}}}, "inhibitor_layers": {"Ru(0001)": {"form": "a layer of SiC₆H₁₇N₂ from SiMe₂(NMe₂)₂, held by C–Ru and N–Ru bonds (SiMe₂(NMe₂)₂ → SiC₆H₁₇N₂* + ½ H₂)", "molecules_in_the_cell": 3, "molecules_per_nm2": 1.9, "height_Å": 5.5, "bonds_to_the_face": {"C–Ru": {"for_each_molecule": 1.7, "mean_Å": 2.22}, "N–Ru": {"for_each_molecule": 1.3, "mean_Å": 2.29}}, "share_of_the_face_hidden_from_above": 0.93, "widest_opening_from_above_Å": 1.3, "widest_opening_with_one_missing_Å": 5.4, "energy_of_adding_the_first_eV": {"r²SCAN+rVV10": -2.2, "rev-vdW-DF2": -1.79, "optB88-vdW": -1.77, "spread": "0.43 eV (20%)"}, "loss_by_heat": {"equation": "C₆H₁₇N₂Si* → CH₂* + C₅H₁₅N₂Si*", "doubts": ["Only the scission of one of each molecule's Si–C bonds was searched. Its other bonds may part far sooner.", "Some of these results are doubtful; see the notes after them."], "reaction_energy_eV": {"r²SCAN+rVV10": -0.59, "rev-vdW-DF2": -0.53, "optB88-vdW": -0.32, "spread": "0.27 eV (46%)"}, "vibrations": "calculated and estimated", "log10_rate_of_crossing_its_top_per_molecule_per_second": {"r²SCAN+rVV10": [10.8, 11.1, 11.4], "rev-vdW-DF2": [10.8, 11.2, 11.4], "optB88-vdW": [8.9, 9.6, 10.1], "spread": [1.9, 1.6, 1.3]}, "notes_on_the_results": {"doubts": ["By r²SCAN+rVV10 at 250 °C its product mostly falls back, so its rate of crossing is an upper limit on its decomposing by this path.", "In C₆H₁₇N₂Si* → CH₂* + C₅H₁₅N₂Si* nothing was followed to the gas. Its products were reached by no joined path, and may still lie far above their lowest places. So the molecule may decompose nearly as fast as it crosses that top.", "Its reaction energy is that of a lower form of the product, to which no way was calculated."]}}, "loss_by_H₂": {"equation": "C₆H₁₇N₂Si* + H₂ → SiMe₂(NMe₂)₂ + H*", "doubts": ["Some of these results are doubtful; see the notes after them."], "reaction_energy_with_the_by_product_in_the_gas_eV": {"r²SCAN+rVV10": 0.63, "rev-vdW-DF2": 0.38, "optB88-vdW": 0.56, "spread": "0.25 eV (40%)"}, "vibrations": "calculated", "log10_rate_per_molecule_per_second": {"r²SCAN+rVV10": [0.7, 1.6, 2.1], "rev-vdW-DF2": [0.1, 0.9, 1.4], "optB88-vdW": [-0.5, 0.5, 1.1], "spread": [1.2, 1.1, 1.0]}, "notes_on_the_results": {"doubts": ["The layer is crowded, in that its weakest molecule gains 1.4 eV less than a lone one in r²SCAN+rVV10. Any one molecule's loss can relieve that, so a fast loss may only thin the layer."]}}}, "SiOCH": {"form": "a layer of SiC₄H₁₂N from SiMe₂(NMe₂)₂, held by Si–O bonds, in place of some of the face's H (SiMe₂(NMe₂)₂ + H* → SiC₄H₁₂N* + C₂H₇N)", "doubts": ["Some of these results are doubtful; see the notes after them."], "molecules_in_the_cell": 1, "molecules_per_nm2": 0.7, "height_Å": 3.2, "bonds_to_the_face": {"Si–O": {"for_each_molecule": 1.0, "mean_Å": 1.64}}, "share_of_the_face_hidden_from_above": 0.26, "widest_opening_from_above_Å": 9.1, "face's_protons_left_in_the_cell": {"O–H": 1}, "energy_of_adding_the_first_eV": {"r²SCAN+rVV10": -1.12, "rev-vdW-DF2": -1.04, "optB88-vdW": -1.25, "HSE06-D3(BJ)": -1.21, "ωB97M-V": -1.17, "spread": "0.21 eV (19%)"}, "loss_by_H₂": {"equation": "C₄H₁₂NSi* + H₂ → C₄H₁₃NSi + H*", "reaction_energy_with_the_by_product_in_the_gas_eV": {"r²SCAN+rVV10": 1.63, "rev-vdW-DF2": 1.53, "optB88-vdW": 1.8, "HSE06-D3(BJ)": 1.63, "ωB97M-V": 1.66, "spread": "0.27 eV (17%)"}, "vibrations": "calculated", "log10_rate_per_molecule_per_second": {"r²SCAN+rVV10": [-27.3, -21.5, -17.5], "rev-vdW-DF2": [-25.9, -20.4, -16.6], "optB88-vdW": [-27.0, -21.2, -17.3], "HSE06-D3(BJ)": [-27.5, -21.6, -17.6], "ωB97M-V": [-28.9, -22.8, -18.6], "spread": [3.0, 2.4, 2.0]}}, "notes_on_the_results": {"doubts": ["The layer that we call full hides 26% of the face, not counting the face's own groups, and has an opening 9.1 Å wide. One more molecule can be added, and only our criterion on its energy stops the layer there."]}}}, "precursor_on_a_full_layer": {"Ru(0001)": {"note": "These take the layer as given, though r²SCAN+rVV10 doesn't show it to stay at 150 or 250 or 350 °C.", "cell": "1.57 nm², with 178 atoms in the slab and its layer, 2×2 k-points and a cutoff of 510 eV", "whole_molecule": {"shortest_distances_Å": {"its H to an inhibitor's H": 2.23}, "height_of_its_Ru_above_the_undisturbed_layer's_highest_heavy_atom_Å": 1.4, "bader_charge_of_the_bound_molecule_e": 0.0, "binding_energy_eV": {"r²SCAN+rVV10": -0.78, "rev-vdW-DF2": -0.66, "optB88-vdW": -0.88, "spread": "0.22 eV (28%)"}, "vibrations": "estimated", "desorption": {"log10_prefactor_per_second_at_250_C": 16.3, "log10_rate_constant_per_second": {"r²SCAN+rVV10": [8.3, 9.9, 10.9], "rev-vdW-DF2": [9.7, 11.0, 11.9], "optB88-vdW": [7.1, 8.9, 10.1], "spread": [2.6, 2.1, 1.8]}}}, "fastest_reaction_by_r²SCAN+rVV10_at_250_C": {"equation": "RuCp₂ → C₁₀H₉Ru* + H*, by C–H scission", "doubts": ["Some of these results are doubtful; see the notes after them."], "sort": "scission of one of its C–H bonds", "lengths_at_its_top_Å": {"C–H, parting": 1.57}, "reaction_energy_eV": {"r²SCAN+rVV10": -0.12, "rev-vdW-DF2": 0.26, "optB88-vdW": 0.17, "spread": "0.38 eV (317%)"}, "vibrations": "estimated", "log10_prefactor_per_second_at_250_C": 11.4, "notes_on_the_results": {"doubts": ["By r²SCAN+rVV10 at 250 °C its H could return within a second, so its rate holds only if that H is carried off.", "Its saddle wasn't followed down to the reactants and the products.", "The search moved inhibitors by up to 3.9 Å across the face, and the energies include that. No barrier to those moves was calculated, so the layer may block more than this shows."]}}, "other_reactions": [{"equation": "[C₆H₁₇N₂Si]* + RuCp₂ → C₅H₅* + [C₆H₁₇N₂Si]Ru(C₅H₅)*, where the inhibitor's group is in square brackets", "doubts": ["Some of these results are doubtful; see the notes after them."], "r²SCAN+rVV10": {"reaction_energy_eV": 0.72}, "notes_on_the_results": {"doubts": ["At 250 °C its product mostly falls back.", "Its saddle wasn't followed down to the reactants and the products."]}}]}, "SiOCH": {"whole_molecule": {"shortest_distances_Å": {"its H to the face's O": 2.43}, "height_of_its_Ru_above_the_undisturbed_layer's_highest_heavy_atom_Å": 0.3, "bader_charge_of_the_bound_molecule_e": 0.0, "binding_energy_eV": {"r²SCAN+rVV10": -0.62, "rev-vdW-DF2": -0.57, "optB88-vdW": -0.81, "HSE06-D3(BJ)": -0.71, "ωB97M-V": -0.7, "spread": "0.24 eV (39%)"}, "vibrations": "estimated", "desorption": {"log10_prefactor_per_second_at_250_C": 16.3, "log10_rate_constant_per_second": {"r²SCAN+rVV10": [10.2, 11.4, 12.2], "rev-vdW-DF2": [10.8, 11.9, 12.6], "optB88-vdW": [7.9, 9.5, 10.6], "HSE06-D3(BJ)": [9.1, 10.5, 11.4], "ωB97M-V": [9.3, 10.7, 11.6], "spread": [2.9, 2.4, 2.0]}}}, "fastest_reaction_by_r²SCAN+rVV10_at_250_C": {"equation": "O–H* + RuCp₂ → O–Ru(C₅H₅)* + CpH", "sort": "exchange of its C₅H₅ with the face's O–H", "lengths_at_its_top_Å": {"O–H, parting": 1.27, "H–C, forming": 1.34, "Ru–O, forming": 2.12}, "reaction_energy_with_the_by_product_in_the_gas_eV": {"r²SCAN+rVV10": 2.62, "rev-vdW-DF2": 2.6, "optB88-vdW": 2.26, "HSE06-D3(BJ)": 2.62, "ωB97M-V": 2.6, "spread": "0.36 eV (14%)"}, "desorption_barrier_of_the_by_product_eV": {"r²SCAN+rVV10": 1.57, "rev-vdW-DF2": 1.54, "optB88-vdW": 1.57, "HSE06-D3(BJ)": 1.38, "ωB97M-V": 1.35, "spread": "0.22 eV (14%)"}, "vibrations": "estimated", "log10_prefactor_per_second_at_250_C": 12.2}, "other_reactions": [{"equation": "O–[C₄H₁₂NSi]* + RuCp₂ → O–Ru(C₅H₅)* + [C₄H₁₂NSi]C₅H₅, where the inhibitor's group is in square brackets", "doubts": ["Its way in between the inhibitors wasn't followed all the way from the gas, and may have a higher point."], "r²SCAN+rVV10": {"reaction_energy_with_the_by_product_in_the_gas_eV": 3.67}}]}}, "precursor_on_a_layer_with_one_molecule_missing": {"Ru(0001)": {"note": "These take the layer as given, though r²SCAN+rVV10 doesn't show it to stay at 150 or 250 or 350 °C.", "cell": "1.57 nm², with 152 atoms in the slab and its layer, 2×2 k-points and a cutoff of 510 eV", "doubts": ["Some of these results are doubtful; see the notes after them."], "whole_molecule": {"shortest_distances_Å": {"its H to the face's Ru": 2.75}, "height_of_its_Ru_above_the_undisturbed_layer's_highest_heavy_atom_Å": -0.2, "bader_charge_of_the_bound_molecule_e": -0.1, "binding_energy_eV": {"r²SCAN+rVV10": -1.05, "rev-vdW-DF2": -0.91, "optB88-vdW": -1.16, "spread": "0.25 eV (24%)"}, "vibrations": "estimated", "desorption": {"log10_prefactor_per_second_at_250_C": 16.3, "log10_rate_constant_per_second": {"r²SCAN+rVV10": [5.2, 7.3, 8.7], "rev-vdW-DF2": [6.8, 8.7, 9.9], "optB88-vdW": [3.8, 6.2, 7.8], "spread": [3.0, 2.5, 2.1]}}}, "notes_on_the_results": {"doubts": ["The whole precursor also has a lower state between the inhibitors. In r²SCAN+rVV10 it lies at -1.47 eV from the gas, and a held structure on that way in at -0.65. The rates don't wait in it, and so may be too high where it's cool."]}}, "SiOCH": "The cell holds one molecule, so this is the clean surface."}, "comparison": {"about": "These are calculated steps on ideal slabs, and no forecast of whether or where a film grows, even where the methods agree. A rule that we built on such steps called 22 of 50 published cases of selective deposition rightly (44%), where always saying “no selectivity” gets 25. What follows comes from the same states as the rates above. The precursor's uptake is how often an empty site gains it for at least a second. Where the bound molecule stays that long, every collision is assumed to count, less any that a calculated saddle before that state turns back. Otherwise it's the collisions times the chance of its likeliest reaction that leaves its central atom there. It has a range where a product can fall back or carry that atom off, or where the whole molecule, if it ignored its neighbours, would fill most sites but leaves within a second, as the further step that uses that state up takes a second or no time. Where r²SCAN+rVV10 has a by-product leave within that second, its calculated exit is the further step, and gives no range. By our own criterion the inhibitor stays where a lone molecule takes the layer's form within 100 s at 100 Pa, and then can't return to the gas within a second. A form that loses an H to a metal, or an acidic one to a bare metallic nitride's N or a metal's adsorbed O (whose hop to the metal is assumed), stays instead unless it's over 0.2 eV uphill in free energy, with that H adsorbed or gone as H₂ at 0.1 Pa, and always where we lack the H's energy. The layer is then taken to be complete, unless heat removes one of its molecules, or takes one over the top of a scission on a metal (other than a β hydrogen's), within a second, which may only thin it, and the precursor then has no rate. Nor has it where a form that wouldn't last crosses such a top, or loses one of two fragments other than H, sooner than it returns to the gas. Otherwise, where no form stays the surface is taken to be clean, though a few molecules may still break there, and where only another form does, whose layer wasn't calculated, the precursor has no rate. A layer is full by our own cut-off on what a further molecule gains, and a missing molecule's site is as it was before the inhibitor came. Further bonds, cross-links and reactions of a molecule's leftover ligands are left out, and only a few sorts of loss were searched. A form that has given off a by-product is assumed not to return, though on a hydroxylated oxide it might, by taking a neighbouring OH's proton.", "the_inhibitor's_fate": {"Ru(0001)": {"note": "These leave out a possible way of decomposing, which wasn't searched.", "r²SCAN+rVV10": ["thins or decomposes", "thins or decomposes", "thins or decomposes"], "rev-vdW-DF2": ["thins or decomposes", "thins or decomposes", "thins or decomposes"], "optB88-vdW": ["thins or decomposes", "thins or decomposes", "thins or decomposes"]}, "SiOCH": {"note": "These leave out its decomposition, which has no calculated rate.", "r²SCAN+rVV10": ["stays", "stays", "stays"], "rev-vdW-DF2": ["stays", "stays", "stays"], "optB88-vdW": ["stays", "stays", "stays"], "HSE06-D3(BJ)": ["stays", "stays", "stays"], "ωB97M-V": ["stays", "stays", "stays"]}}, "log10_of_the_precursor's_uptake_on_Ru(0001)_over_that_on_SiOCH": {"without the inhibitor": {"r²SCAN+rVV10": [23.9, 19.2, 16.1], "rev-vdW-DF2": [22.7, 18.3, 15.5], "optB88-vdW": [19.1, 15.3, 12.9], "spread": [4.8, 3.9, 3.2]}}, "at_250_C": {"the inhibitor": "By r²SCAN+rVV10, on Ru(0001) the inhibitor thins or decomposes, and on SiOCH it stays. On Ru(0001) heat breaks up a better-held molecule of the layer in very roughly 10^-11 s (C₆H₁₇N₂Si* → CH₂* + C₅H₁₅N₂Si*, -0.6 eV), though its fragments may rejoin. What that leaves can differ from the calculated gap. On Ru(0001) H₂ removes a better-held molecule of the layer in about 10^-2 s (C₆H₁₇N₂Si* + H₂ → SiMe₂(NMe₂)₂ + H*, +0.6 eV), which may only thin it, as it's crowded. What that leaves can differ from the calculated gap. On SiOCH one more molecule would still lower the free energy, by about 0.5 eV, so a real layer may be denser, and may block better. On SiOCH the layer that we call full hides only 26% of the face, not counting any groups of the face's own. On SiOCH each of its molecules keeps a reactive group on its Si, whose further reactions are left out. On SiOCH no rate is given for the layer's loss by heat.", "without the inhibitor": "By r²SCAN+rVV10, on Ru(0001) the precursor binds by 2.7 eV and stays, and is assumed to be taken up at every collision, which is an upper limit, as any barrier on its way in is left out. On Ru(0001) its bound state already has a bond far longer than in the gas, and so is partly reacted. On SiOCH the precursor is taken up by reacting (O–H* + RuCp₂ → O–Ru(C₅H₅)* + CpH), at under 10^-10 s⁻¹. On SiOCH that reaction may have an easier way than the one that is given, so the rate may be too low. Its calculated uptake is at least tenfold faster on Ru(0001) by all 3 methods."}}}